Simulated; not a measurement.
{"formula": "Ca(N3)2·2H2O", "space_group": "P2_1/c", "property": "phonon spectrum", "method": {"name": "harmonic phonons by finite displacements in r²SCAN+rVV10", "program": "The DFT code for the forces and phonopy 4.13 for the interpolation, with our own scripts for the force constants and sums", "known_error": "In our tests of r²SCAN on insulators without moments, the highest optical frequency at Γ, without any longitudinal shift, was typically 1.3% from the measured one (91 crystals) and the entropy at 298 K 1.2% (62), with nine in ten within about 6 and 4%, but one soft polar mode was 30% too low."}, "notes": ["The force constants are from frozen waves at 8 distinct wavevectors, on a superlattice that is at least 12 Å across.", "The LO–TO splitting is from Born charges and ε∞ found by perturbation theory with r²SCAN.", "The optical frequencies at Γ are without the shift of the longitudinal modes.", "The sums over the modes are given whether or not the crystal survives to each temperature, and leave out anharmonicity and thermal expansion.", "An instability between the calculated wavevectors could be missed, as could a weak one to a uniform strain.", "The Debye temperature is that of a Debye spectrum with the same mean frequency, and can lie far from the usual one, which rests on the sound waves.", "The dispersion's lines are in the reciprocal axes of the conventional cell, and run from Γ up to the wave that doubles the primitive cell. A point with * is interpolated, which is least sure for the lowest branches, and can make a real mode imaginary. At ζ = 0 the longitudinal modes have their shift for that direction. Only the lowest and the highest modes are listed, and … stands for the rest.", "Wavevectors q are in the reciprocal axes of the conventional cell.", "The remaining notes are on the crystal's structure and ground state.", "r²SCAN makes azides too stable beside N₂. So an azide can seem stable though the real one would release energy by giving off N₂.", "The gap in r²SCAN+rVV10 is typically 20 to 30% too narrow, by our tests."], "caution": "Some of these results are doubtful; see the notes after them.", "structure": {"cell": {"a": 7.819, "b": 6.017, "c": 11.688, "beta": 111.74}, "sites": [["Ca", "4e", 0.1693, 0.2465, 0.4879], ["O", "4e", 0.0111, 0.0883, 0.6168], ["O", "4e", 0.1361, 0.5822, 0.6108], ["N", "4e", 0.2015, 0.5727, 0.3546], ["N", "4e", 0.3214, 0.1124, 0.3404], ["N", "4e", 0.3599, 0.6027, 0.373], ["N", "4e", 0.3583, 0.5846, 0.0992], ["N", "4e", 0.4816, 0.1003, 0.3707], ["N", "4e", 0.486, 0.1261, 0.1093], ["H", "4e", 0.0743, 0.7013, 0.8718], ["H", "4e", 0.0898, 0.0423, 0.7012], ["H", "4e", 0.1881, 0.5215, 0.6952], ["H", "4e", 0.229, 0.6942, 0.6089]], "relaxed_in": "r²SCAN+rVV10", "starting_structure": "a measured one from the Crystallography Open Database"}, "values": {"has_imaginary_modes": false, "highest_frequency_cm-1": 3361, "optical_frequencies_at_gamma_cm-1": [51, 57, 94, 97, 98, 107, 117, 119, 126, 132, 135, 135, 139, 142, 144, 148, 149, 151, 155, 157, 164, 164, 168, 172, 178, 179, 181, 184, 191, 191, 193, 196, 199, 201, 202, 203, 204, 209, 214, 214, 214, 217, 222, 227, 229, 232, 237, 238, 241, 244, 245, 256, 256, 256, 258, 259, 270, 272, 280, 280, 286, 290, 297, 300, 312, 314, 332, 337, 345, 348, 351, 361, 366, 634, 637, 637, 638, 639, 640, 643, 644, 645, 647, 650, 652, 657, 662, 662, 663, 674, 678, 684, 698, 707, 711, 715, 726, 761, 762, 785, 787, 815, 818, 825, 833, 895, 896, 903, 909, 910, 910, 914, 923, 1388, 1389, 1389, 1390, 1398, 1398, 1399, 1399, 1634, 1640, 1650, 1650, 1660, 1667, 1670, 1673, 2117, 2134, 2141, 2149, 2169, 2191, 2212, 2213, 3086, 3092, 3100, 3102, 3108, 3112, 3122, 3138, 3251, 3261, 3261, 3271, 3298, 3305, 3306, 3357], "highest_longitudinal_frequency_at_gamma_cm-1": 3361, "frequencies_at_zone_boundary_cm-1": {"q = (0, 0, 1/2)": [34, 34, 38, 38, 82, 82, 94, 94, 110, 110, 115, 115, 118, 118, 142, 142, 147, 147, 151, 151, 155, 155, 160, 160, 166, 166, 177, 177, 183, 183, 186, 186, 194, 194, 199, 199, 202, 202, 206, 206, 208, 208, 220, 220, 228, 228, 234, 234, 240, 240, 241, 241, 244, 244, 255, 255, 256, 256, 268, 268, 273, 273, 284, 284, 293, 293, 309, 309, 321, 321, 343, 343, 351, 351, 363, 363, 634, 634, 638, 638, 641, 641, 645, 645, 646, 646, 656, 656, 658, 658, 663, 663, 673, 673, 694, 694, 712, 712, 720, 720, 762, 762, 786, 786, 817, 817, 830, 830, 896, 896, 906, 906, 910, 910, 919, 919, 1388, 1388, 1390, 1390, 1398, 1398, 1399, 1399, 1638, 1638, 1652, 1652, 1664, 1664, 1671, 1671, 2125, 2125, 2144, 2144, 2179, 2179, 2219, 2219, 3088, 3088, 3104, 3104, 3107, 3107, 3131, 3131, 3257, 3257, 3272, 3272, 3302, 3302, 3357, 3357], "q = (1/2, 0, 0)": [61, 71, 80, 88, 90, 92, 93, 95, 102, 102, 110, 120, 127, 131, 135, 136, 136, 138, 144, 155, 159, 162, 167, 173, 174, 174, 178, 179, 181, 183, 185, 187, 191, 192, 197, 199, 200, 201, 201, 206, 208, 212, 212, 216, 222, 222, 226, 229, 232, 234, 234, 236, 237, 248, 249, 251, 258, 258, 265, 269, 271, 275, 275, 277, 295, 297, 312, 315, 330, 336, 340, 346, 346, 352, 364, 365, 633, 635, 637, 637, 640, 641, 643, 644, 644, 648, 652, 655, 655, 662, 662, 664, 673, 674, 686, 688, 711, 713, 727, 729, 761, 765, 786, 789, 822, 825, 829, 830, 897, 897, 900, 905, 916, 918, 920, 923, 1389, 1389, 1390, 1390, 1398, 1398, 1399, 1399, 1634, 1640, 1652, 1653, 1664, 1665, 1666, 1674, 2116, 2133, 2142, 2143, 2189, 2189, 2207, 2283, 3090, 3092, 3103, 3106, 3118, 3121, 3142, 3143, 3257, 3261, 3267, 3278, 3312, 3313, 3315, 3319], "q = (1/2, 0, 1/2)": [63, 63, 78, 78, 92, 92, 104, 104, 107, 107, 118, 118, 121, 121, 130, 130, 139, 139, 152, 152, 155, 155, 171, 171, 172, 172, 178, 178, 186, 186, 187, 187, 192, 192, 195, 195, 199, 199, 205, 205, 208, 208, 216, 216, 222, 222, 228, 228, 234, 234, 236, 236, 244, 244, 253, 253, 256, 256, 263, 263, 273, 273, 282, 282, 292, 292, 314, 314, 329, 329, 345, 345, 351, 351, 363, 363, 635, 635, 639, 639, 641, 641, 644, 644, 646, 646, 646, 646, 659, 659, 664, 664, 676, 676, 688, 688, 710, 710, 730, 730, 763, 763, 787, 787, 824, 824, 829, 829, 896, 896, 903, 903, 918, 918, 922, 922, 1389, 1389, 1390, 1390, 1398, 1398, 1399, 1399, 1636, 1636, 1653, 1653, 1663, 1663, 1671, 1671, 2124, 2124, 2142, 2142, 2183, 2183, 2253, 2253, 3090, 3090, 3106, 3106, 3115, 3115, 3151, 3151, 3255, 3255, 3271, 3271, 3301, 3301, 3324, 3324], "q = (0, 1/2, 0)": [67, 67, 96, 96, 101, 101, 107, 107, 120, 120, 125, 125, 130, 130, 140, 140, 141, 141, 146, 146, 151, 151, 162, 162, 164, 164, 169, 169, 177, 177, 183, 183, 187, 187, 189, 189, 196, 196, 203, 203, 214, 214, 217, 217, 223, 223, 231, 231, 235, 235, 240, 240, 242, 242, 258, 258, 267, 267, 272, 272, 275, 275, 282, 282, 290, 290, 298, 298, 331, 331, 337, 337, 352, 352, 360, 360, 634, 634, 638, 638, 644, 644, 647, 647, 648, 648, 650, 650, 655, 655, 661, 661, 676, 676, 680, 680, 718, 718, 722, 722, 786, 786, 791, 791, 814, 814, 819, 819, 905, 905, 906, 906, 915, 915, 923, 923, 1389, 1389, 1390, 1390, 1398, 1398, 1399, 1399, 1641, 1641, 1648, 1648, 1661, 1661, 1671, 1671, 2132, 2132, 2163, 2163, 2178, 2178, 2180, 2180, 3099, 3099, 3105, 3105, 3117, 3117, 3135, 3135, 3258, 3258, 3267, 3267, 3303, 3303, 3317, 3317], "q = (0, 1/2, 1/2)": [82, 82, 86, 86, 103, 103, 106, 106, 108, 108, 128, 128, 134, 134, 137, 137, 145, 145, 146, 146, 153, 153, 154, 154, 167, 167, 174, 174, 175, 175, 182, 182, 185, 185, 192, 192, 199, 199, 204, 204, 205, 205, 217, 217, 224, 224, 229, 229, 237, 237, 242, 242, 248, 248, 253, 253, 267, 267, 274, 274, 277, 277, 278, 278, 290, 290, 297, 297, 331, 331, 338, 338, 352, 352, 359, 359, 636, 636, 639, 639, 643, 643, 644, 644, 648, 648, 649, 649, 655, 655, 660, 660, 677, 677, 681, 681, 719, 719, 721, 721, 787, 787, 790, 790, 814, 814, 819, 819, 905, 905, 906, 906, 918, 918, 919, 919, 1389, 1389, 1390, 1390, 1398, 1398, 1399, 1399, 1642, 1642, 1646, 1646, 1664, 1664, 1669, 1669, 2132, 2132, 2163, 2163, 2179, 2179, 2180, 2180, 3100, 3100, 3104, 3104, 3122, 3122, 3126, 3126, 3262, 3262, 3264, 3264, 3310, 3310, 3312, 3312], "q = (1/2, 1/2, 0)": [83, 83, 97, 97, 101, 101, 108, 108, 110, 110, 119, 119, 126, 126, 129, 129, 139, 139, 142, 142, 156, 156, 161, 161, 171, 171, 172, 172, 183, 183, 185, 185, 186, 186, 193, 193, 201, 201, 208, 208, 217, 217, 220, 220, 226, 226, 232, 232, 239, 239, 243, 243, 245, 245, 250, 250, 259, 259, 265, 265, 274, 274, 280, 280, 287, 287, 297, 297, 328, 328, 335, 335, 358, 358, 361, 361, 636, 636, 640, 640, 643, 643, 645, 645, 648, 648, 652, 652, 654, 654, 660, 660, 677, 677, 683, 683, 718, 718, 720, 720, 784, 784, 793, 793, 814, 814, 819, 819, 900, 900, 904, 904, 914, 914, 916, 916, 1389, 1389, 1390, 1390, 1398, 1398, 1399, 1399, 1642, 1642, 1648, 1648, 1664, 1664, 1670, 1670, 2132, 2132, 2165, 2165, 2177, 2177, 2197, 2197, 3095, 3095, 3111, 3111, 3116, 3116, 3130, 3130, 3261, 3261, 3265, 3265, 3307, 3307, 3310, 3310], "q = (1/2, 1/2, 1/2)": [87, 87, 88, 88, 105, 105, 108, 108, 110, 110, 121, 121, 124, 124, 134, 134, 140, 140, 140, 140, 149, 149, 165, 165, 170, 170, 174, 174, 181, 181, 184, 184, 188, 188, 193, 193, 200, 200, 208, 208, 218, 218, 222, 222, 224, 224, 231, 231, 239, 239, 240, 240, 248, 248, 255, 255, 256, 256, 263, 263, 274, 274, 280, 280, 291, 291, 293, 293, 328, 328, 334, 334, 359, 359, 360, 360, 635, 635, 638, 638, 645, 645, 647, 647, 649, 649, 650, 650, 657, 657, 660, 660, 677, 677, 682, 682, 719, 719, 719, 719, 788, 788, 789, 789, 816, 816, 817, 817, 900, 900, 904, 904, 914, 914, 916, 916, 1389, 1389, 1390, 1390, 1398, 1398, 1399, 1399, 1643, 1643, 1646, 1646, 1666, 1666, 1669, 1669, 2132, 2132, 2164, 2164, 2186, 2186, 2189, 2189, 3095, 3095, 3111, 3111, 3116, 3116, 3131, 3131, 3257, 3257, 3270, 3270, 3302, 3302, 3313, 3313]}, "dispersion_cm-1": {"(ζ, 0, 0)": {"ζ = 0": [0, 0, 0, 52, 57, 94, 97, 98, 107, 117, 119, 126, 132, 135, 135, 139, 142, "…", 3281, 3298, 3306, 3329, 3357], "ζ = 1/4*": [35, 42, 63, 72, 80, 95, 98, 102, 105, 109, 114, 116, 122, 124, 133, "…", 3279, 3300, 3309, 3326, 3340], "ζ = 1/2": [61, 71, 80, 88, 90, 92, 93, 95, 102, 102, 110, 120, 127, 131, 135, "…", 3278, 3312, 3313, 3315, 3319]}, "(0, ζ, 0)": {"ζ = 0": [0, 0, 0, 51, 57, 94, 97, 98, 107, 117, 119, 127, 132, 135, 135, 139, 144, "…", 3271, 3302, 3305, 3306, 3357], "ζ = 1/4*": [33, 52, 73, 78, 85, 90, 102, 103, 105, 119, 119, 130, 131, 134, 135, "…", 3270, 3302, 3305, 3307, 3341], "ζ = 1/2": [67, 67, 96, 96, 101, 101, 107, 107, 120, 120, 125, 125, 130, 130, 140, 140, 141, 141, 146, 146, 151, 151, 162, 162, 164, 164, 169, 169, 177, 177, "…", 3135, 3135, 3258, 3258, 3267, 3267, 3303, 3303, 3317, 3317]}, "(0, 0, ζ)": {"ζ = 0": [0, 0, 0, 51, 57, 94, 97, 98, 107, 117, 119, 126, 132, 135, 136, 142, 142, 144, "…", 3274, 3298, 3306, 3357, 3357], "ζ = 1/4*": [18, 20, 42, 47, 52, 94, 96, 102, 108, 114, 118, 118, 123, 126, 141, "…", 3274, 3299, 3305, 3357, 3357], "ζ = 1/2": [34, 34, 38, 38, 82, 82, 94, 94, 110, 110, 115, 115, 118, 118, 142, 142, 147, 147, 151, 151, 155, 155, 160, 160, 166, 166, 177, 177, 183, 183, "…", 3131, 3131, 3257, 3257, 3272, 3272, 3302, 3302, 3357, 3357]}}, "density_of_states": {"bin_width_cm-1": 200, "percent_of_modes": [24, 25, 0, 18, 8, 0, 5, 0, 5, 0, 4, 1, 0, 0, 0, 5, 5]}, "mean_frequency_cm-1": 887, "mean_frequency_by_element_cm-1": {"Ca": 198, "O": 409, "N": 648, "H": 1655}, "debye_temperature_of_the_mean_frequency_K": 1701, "widest_gap_cm-1": 803, "branch_groups": [{"branches": 76, "range_cm-1": [0, 366], "kinetic_energy_percent": {"N": 52, "O": 29, "Ca": 16}}, {"branches": 16, "range_cm-1": [633, 664], "kinetic_energy_percent": {"N": 87, "H": 12}}, {"branches": 8, "range_cm-1": [672, 730], "kinetic_energy_percent": {"H": 75, "N": 22}}, {"branches": 4, "range_cm-1": [761, 796], "kinetic_energy_percent": {"H": 95}}, {"branches": 4, "range_cm-1": [812, 833], "kinetic_energy_percent": {"H": 95}}, {"branches": 8, "range_cm-1": [895, 925], "kinetic_energy_percent": {"H": 93}}, {"branches": 4, "range_cm-1": [1388, 1390], "kinetic_energy_percent": {"N": 100}}, {"branches": 4, "range_cm-1": [1397, 1400], "kinetic_energy_percent": {"N": 100}}, {"branches": 8, "range_cm-1": [1633, 1674], "kinetic_energy_percent": {"H": 94}}, {"branches": 8, "range_cm-1": [2116, 2283], "kinetic_energy_percent": {"N": 99}}, {"branches": 8, "range_cm-1": [3086, 3164], "kinetic_energy_percent": {"H": 93}}, {"branches": 4, "range_cm-1": [3251, 3281], "kinetic_energy_percent": {"H": 94}}, {"branches": 4, "range_cm-1": [3298, 3361], "kinetic_energy_percent": {"H": 94}}], "zero_point_energy_meV_per_atom": 164.9, "vibrational_free_energy_meV_per_atom": {"50 K": 165, "100 K": 164, "200 K": 157, "298 K": 144, "600 K": 80, "1000 K": -49}, "vibrational_entropy_J_per_K_mol_atoms": {"50 K": 0.9, "100 K": 3.7, "200 K": 9.7, "298 K": 14.6, "600 K": 25.8, "1000 K": 35.7}, "isochoric_heat_capacity_J_per_K_mol_atoms": {"50 K": 2.2, "100 K": 6.4, "200 K": 11.0, "298 K": 13.7, "600 K": 18.0, "1000 K": 20.8}, "isochoric_specific_heat_at_298_K_J_per_g_K": 1.11, "mean_on_site_force_constant_N_per_m": {"Ca": 112, "O": 515, "N": 712, "H": 234}, "rms_displacement_along_one_axis_at_298_K_Å": {"Ca": 0.103, "O": 0.117, "N": 0.125, "H": 0.163}, "rms_displacement_along_one_axis_at_0_K_Å": {"Ca": 0.052, "O": 0.068, "N": 0.069, "H": 0.133}, "rms_displacement_by_axis_at_298_K_Å": {"Ca": {"a": 0.092, "b": 0.1, "c": 0.114}, "O": {"a": 0.109, "b": 0.122, "c": 0.123}, "N": {"a": 0.111, "b": 0.124, "c": 0.141}, "H": {"a": 0.16, "b": 0.169, "c": 0.164}}}, "ground_state": {"method": "r²SCAN+rVV10", "program": "dft", "energy_above_hull_meV_per_atom": 239, "magnetic_order": "none"}, "notes_on_the_results": {"notes": ["The zone's boundary is listed only where a wave doubles the cell. The softest mode there has 54% of its kinetic energy on N, 25% on Ca and 19% on O, and moves the atoms mostly along b.", "The displacements are rough, since they rest on long waves that slide layers, chains or molecules past one another."]}, "run_times": {"this_property": ["r²SCAN+rVV10 single point, 353 runs: from 9 s (52 atoms, 32 k-points) to 59 s (104 atoms, 16 k-points) on 16 vCPUs, summing to 2.8 h.", "r²SCAN DFPT permittivity and Born charges with their ground state (52 atoms, 24 k-points, further k-points of its own for the field's response): 24 s on 16 vCPUs (Intel Xeon).", "phonopy, phonon spectrum and thermal properties from given force constants (52 atoms): 20 s on 4 vCPUs (AMD EPYC).", "phonopy, phonon density of states from given force constants (52 atoms): 7 s on 4 vCPUs (AMD EPYC).", "phonopy, phonon dispersion from given force constants (52 atoms): 2 s on 4 vCPUs (AMD EPYC).", "Together these used 45 vCPU-hours."]}}